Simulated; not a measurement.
{"formula": "Hf3Ti3CoTe2", "space_group": "P-62m", "property": "relaxed structure and formation energy", "method": {"name": "r²SCAN", "program": "dft", "known_error": "On magnetic metals in our tests, it missed measured formation enthalpies by 0.08 eV per atom and volumes by 2% on average. Its competing phases and elements may have used any of our builds. Put on one zero, their energies agreed within 0.13 meV per atom in nine of ten, but about one magnetic run in fifty ended in another state."}, "notes": ["A learned potential took the relaxation's first steps, and DFT finished it. No distortion of lower symmetry was looked for, except any that an order of spins or orbitals brings, so the crystal may be unstable against one.", "The values with spin–orbit coupling rest on a further run, with no atom moved and the spins started along c. All the others leave it out.", "The hull is built from a list of measured and predicted phases of these elements, in the same method. Most of those were relaxed by a learned potential and then loosely by DFT, which in a few left the potential's cell as it was.", "In our tests the cohesive energies of 22 transition metals missed by 0.4 eV per atom on average, and a compound carries its elements' errors in proportion.", "The states at the Fermi level are averaged over about 0.1 eV.", "Our list of phases has no other structure of this formula, so none was compared."], "caution": "Some of these results are doubtful; see the notes after them.", "values": {"formation_energy_eV_per_atom": -0.464, "energy_above_hull_meV_per_atom": 24, "cohesive_energy_eV_per_atom": 5.18, "band_gap_eV": 0.0, "states_at_fermi_level_per_eV_per_atom": 0.59, "unenhanced_sommerfeld_coefficient_mJ_per_K2_per_mol_of_atoms": 1.4, "density_g_per_cm3": 9.78, "volume_Å3_per_atom": 18.73, "magnetic_order": "antiferromagnetic", "kind_of_order_is_decided_in_this_method": false, "net_moment_μB_per_formula_unit": 0.0, "formation_energy_with_spin_orbit_eV_per_atom": -0.458, "band_gap_with_spin_orbit_eV": 0.0, "states_at_fermi_level_with_spin_orbit_per_eV_per_atom": 0.6, "dimensions_of_bonding": 3, "is_polar": false, "nearest_neighbours_Å": {"Ti–Co": 2.47, "Hf–Te": 2.89}, "neighbours": {"Hf": "4 Te at 2.89 Å, 1 Co at 2.90 Å, 6 Ti (4 at 3.10 and 2 at 3.30 Å) and 2 Hf at 3.58 Å", "Ti": "2 Co at 2.47 Å (93° apart), 2 Te at 2.91 Å, 2 Ti at 2.95 Å and 6 Hf (4 at 3.10 and 2 at 3.30 Å)", "Co": "6 Ti at 2.47 Å and 3 Hf at 2.90 Å", "Te": "6 Hf at 2.89 Å and 3 Ti at 2.91 Å"}, "shortest_distances_of_other_pairs_Å": {"Co–Co": 3.58}, "lowest_mixture_of_other_formulas": [{"formula": "Ti5Te4", "space_group": "I4/m", "share_of_atoms": 0.294, "formation_energy_eV_per_atom": -0.788, "structure_is_from": "the Materials Project"}, {"formula": "HfTi2", "space_group": "P6/mmm", "share_of_atoms": 0.255, "formation_energy_eV_per_atom": -0.017, "structure_is_from": "OQMD"}, {"formula": "Hf3Te2", "space_group": "I4/mmm", "share_of_atoms": 0.229, "formation_energy_eV_per_atom": -0.698, "structure_is_from": "the Materials Project"}, {"formula": "HfCo", "space_group": "Pm-3m", "share_of_atoms": 0.222, "formation_energy_eV_per_atom": -0.412, "structure_is_from": "the Materials Project"}], "energy_above_that_mixture_meV_per_atom": 24}, "structure": {"cell": {"a": 7.375, "c": 3.578}, "sites": [["Hf", "3f", 0.3936, 0, 0], ["Ti", "3g", 0.7691, 0, 0.5], ["Co", "1a", 0, 0, 0], ["Te", "2d", "1/3", "2/3", 0.5]], "relaxed_in": "r²SCAN", "before_relaxation": {"source": "a calculated one from the Open Quantum Materials Database", "space_group": "P-62m", "cell": {"a": 7.406, "c": 3.568}, "sites": [["Hf", "3f", 0.3923, 0, 0], ["Ti", "3g", 0.7682, 0, 0.5], ["Co", "1a", 0, 0, 0], ["Te", "2d", "1/3", "2/3", 0.5]]}}, "notes_on_the_results": {"notes": ["Through its 4 Te, Hf shares edges with 6 Hf, and corners with 8 Hf (Hf–Te–Hf 134°). That count leaves out Ti and Co.", "The formation energy is relative to hcp Hf, ω-Ti (lower in r²SCAN than its usual form), ferromagnetic fcc Co (lower in r²SCAN than its usual form) and trigonal Te.", "The magnetic order is undecided, since the lowest states are too close to rank with confidence. DFT often gives a metal weak moments that the real one lacks, so this one's may not be real."]}, "run_times": {"relaxation_and_ground_state": ["The learned potential PET-OMat, first guess at the structure, which DFT may not use (9 atoms): 9 s on 4 vCPUs (AMD EPYC).", "r²SCAN single point, 8 runs: from 16 s (9 atoms, 250 k-points, light settings) to 1.7 min (18 atoms, 5×5×5 k-mesh, spin-polarised, light settings) on 4 vCPUs, summing to 6.4 min.", "r²SCAN single point, 3 runs (18 atoms, spin-polarised): from 42 s (180 k-points, light settings) to 2.5 min (512 k-points) on 16 vCPUs (AMD EPYC), summing to 4.0 min.", "r²SCAN relaxation (9 atoms, 250 k-points, 5 steps): 32 s on 4 vCPUs (AMD EPYC).", "r²SCAN relaxation, 2 runs (9 atoms, 275 k-points, spin-polarised, 3 steps): 18 to 19 s each on 16 vCPUs (AMD EPYC).", "r²SCAN single point with band energies (18 atoms, 512 k-points, bands at 115 k-points, spin-polarised): 4.1 min on 16 vCPUs (AMD EPYC).", "r²SCAN single point with density of states (18 atoms, 4×4×4 k-mesh, 8×8×8 k-mesh for the density of states, spin-polarised): 61 s on 16 vCPUs (AMD EPYC).", "r²SCAN+SOC single point with density of states (18 atoms, 4×4×4 k-mesh, 8×8×8 k-mesh for the density of states): 3.4 min on 16 vCPUs (AMD EPYC).", "Together these used 4.0 vCPU-hours."]}}